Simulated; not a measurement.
{"formula": "Ag2Al2Se3S", "space_group": "C2", "property": "large polarons", "method": {"name": "r²SCAN, by Fröhlich's model and Feynman's solution of it, from the band masses, the Born charges and the vibrations at Γ", "program": "dft", "known_error": "In our tests on six simple semiconductors and halides, the electrons' coupling lay within 20% of the value that follows from measurements in five (listed by Devreese, arXiv:cond-mat/0004497) and was half of it in CuCl (whose measured phonon we took from memory), and holes, edges of d or f bands and compounds of Pb, Bi or Po weren't tested."}, "notes": ["Spin–orbit coupling is left out. Where the edge is made of the p, d or f levels of Se, it can change a mass severalfold, and the other values change with the mass.", "Masses are in electron masses, at the polar phonons' energy from each band edge, and α is the Fröhlich coupling. The model leaves out short-range forces, which can trap a carrier whatever its α.", "Here k is in the reciprocal vectors of the cell that is given.", "The remaining notes are on the crystal's structure and ground state.", "r²SCAN puts Cu's and Ag's filled d levels too high, so such a compound's gap is typically 0.6 to 1.1 eV too narrow, and can close."], "caution": "Some of these results are doubtful; see the notes after them.", "values": {"electron_frohlich_coupling": 0.46, "electron_polaron_binding_meV": 15, "electron_polaron_mass_m_e": 0.2, "hole_frohlich_coupling": null, "hole_polaron_binding_meV": null, "hole_polaron_mass_m_e": null, "mean_longitudinal_polar_phonon_meV": 33}, "structure": {"cell": {"a": 12.223, "b": 5.982, "c": 5.883, "beta": 118.28}, "sites": [["Ag", "4c", 0.1158, 0, 0.8415], ["Al", "4c", 0.1233, 0.489, 0.3775], ["Se", "2a", 0, 0.7069, 0], ["Se", "4c", 0.2539, 0.7348, 0.7204], ["S", "2b", 0, 0.296, 0.5]], "relaxed_in": "r²SCAN", "starting_structure": "a calculated one from the Open Quantum Materials Database"}, "ground_state": {"method": "r²SCAN", "program": "dft", "energy_above_hull_meV_per_atom": 3, "magnetic_order": "none"}, "notes_on_the_results": {"notes": ["ε∞ is 5.89 and ε₀ is 8.33, and 1/ε∞ − 1/ε₀, as a mean over directions, is 0.0497. The longitudinal polar modes that screen most lie between 12 and 56 meV. One mean stands for them only roughly.", "Electrons, at Γ: the conductivity mass is 0.19, and α uses ⟨√m⟩² = 0.19. Summed over the polar modes, α is 0.46, and with a mean phonon of 33 meV the length √(ħ/2mω) is 24.9 Å. The polaron is bound by 15.3 meV, and its mass is 0.20.", "Holes, at Γ: the conductivity mass is 0.67, and α uses ⟨√m⟩² = 0.89. Summed over the polar modes, α is 1.01, and with a mean phonon of 33 meV the length √(ħ/2mω) is 11.4 Å. The polaron is bound by 33.4 meV, and its mass is 0.87. With the band's anisotropy, the coupling is taken to add to the polaron's mass as α = 1.40 would in a round band. By direction and band, the masses run from about 0.26 to 3.0 or more, so one mass stands for them only roughly. None of these numbers for the holes counts as a value, since in r²SCAN another valley at a point near k = (0, 0.61, 0), or a flat stretch of the band, lies within 0.05 eV of their edge, and the model leaves that out."]}, "run_times": {"this_property": ["r²SCAN DFPT Γ-point phonons, permittivity and Born charges with their ground state (8 atoms, 75 k-points, 75-point k-mesh for the density and further k-points of its own for the field's response): 47 s on 16 vCPUs (AMD EPYC).", "r²SCAN single point with band energies, 4 runs (8 atoms, 60 k-points): from 10 s (bands at 51 k-points) to 21 s (bands at 105 k-points) on 4 vCPUs (AMD EPYC), summing to 56 s.", "Together these used 16 vCPU-minutes."]}}